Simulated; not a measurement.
{"formula": "CdZn3O4", "space_group": "Pmn2_1", "property": "point defect", "of": {"defect": "interstitial Zn"}, "method": {"name": "r²SCAN supercell at one k-point, searched from several starting structures in PBEsol, relaxed in VASP, given its energies by single points in our DFT code, corrected for its size, and set against HSE06's band edges", "program": "VASP 6.6.1 for the supercells' structures, with our DFT code for their energies, our DFT code for the band edges and the permittivity, and pydefect 0.10.1 for the correction", "known_error": "This sort of defect wasn't checked systematically, but donors' levels deeper than 0.1 eV were 0.4 eV from measured ones on average, and anion vacancies' 0.6 eV; formation energies were 0.5 eV off for Schottky and Frenkel pairs, nearly all in halides, and a like calculation of neutral oxygen vacancies was 0.8 eV off. All those tests but the oxygen vacancies' had VASP's energies for the supercells, and not our DFT code's. The cells weren't relaxed again in our DFT code, which would usually change the energies only slightly."}, "notes": ["Charges from +2 to 0 were calculated, in a supercell of 64 atoms whose images lie 10.3 Å apart. There, at one mean-value k-point, away from Γ, VASP relaxed six defect structures with PBEsol, and then, with r²SCAN, the best at each charge that the defect held. A relaxation stops, often at its first step in the second functional, once it is predicted to gain under 4 meV more in the first or 8 meV in the second, and that gain is counted. One that runs out of steps may have up to 50 meV left. The size correction (after Kumagai and Oba) uses a static permittivity of 9.7 to 10.6 by axis.", "Only its likeliest places were calculated, so a lower one may have been missed. Only the nearest neighbours are listed, so longer bonds may be left out.", "The remaining notes are on the crystal's structure and ground state.", "The gap of an oxide of Zn, Cd, In or tetravalent Sn in r²SCAN is often half the real one."], "caution": "Some of these results are doubtful; see the notes after them.", "values": {"host_band_gap_eV": 1.99, "stable_charges": [2, 1, 0], "further_charges_may_be_stable": true, "transition_levels": [{"charges": "+2/+1", "above_valence_band_eV": 1.89, "below_conduction_band_eV": 0.09, "kind": "shallow donor"}, {"charges": "+1/0", "above_valence_band_eV": 1.96, "below_conduction_band_eV": 0.02, "kind": "shallow donor"}], "formation_energy_with_fermi_level_at_valence_band_top_eV": {"+2": -1.6, "+1": 0.3, "0": 2.26}, "formation_energy_with_fermi_level_in_mid_gap_eV": 0.39, "growth_for_these_energies": {"favours_the_defect": "most", "chemical_potentials_from_elements_at_0_K_eV": {"Zn": -0.76}, "in_equilibrium_with": ["the phases into which the crystal would decompose, in its place", "elemental Cd", "solid CdO from the Materials Project", "solid ZnO from the Materials Project"]}, "opposite_growth": {"chemical_potentials_from_elements_at_0_K_eV": {"Zn": -2.17}, "in_equilibrium_with": ["the phases into which the crystal would decompose, in its place", "O₂ gas at 1000 K and 1 bar", "solid ZnO from the Materials Project"], "adds_to_formation_energy_eV": 1.41}}, "structure": {"cell": {"a": 6.657, "b": 5.757, "c": 5.338}, "sites": [["Cd", "2a", 0, 0.1637, 0], ["Zn", "2a", 0, 0.8226, 0.4986], ["Zn", "4b", 0.2486, 0.3361, 0.5005], ["O", "2a", 0, 0.1585, 0.583], ["O", "2a", 0, 0.8025, 0.129], ["O", "4b", 0.2325, 0.6545, 0.6319]], "relaxed_in": "r²SCAN", "starting_structure": "a calculated one from the Alexandria database"}, "ground_state": {"method": "r²SCAN", "program": "our DFT code", "energy_above_hull_meV_per_atom": 25, "magnetic_order": "none"}, "notes_on_the_results": {"notes": ["Aligned by the mean electrostatic potential, HSE06's valence-band top lies 0.86 eV below r²SCAN's, and its conduction-band bottom 0.34 eV above r²SCAN's, whose gap is 0.78 eV with the supercell's settings. Unless it is said below, a deep level stays put while those edges move, so its depth changes by that edge's shift.", "The formation energies and levels are from single points in our DFT code with r²SCAN, at the same k-point, on the structures that VASP relaxed: the perfect cell's and the defect's at a charge of +2. The elements' energies are our DFT code's too, as the chemical potentials are. The structures, the spins, the orbitals that decide which states count and the band masses are VASP's. So are r²SCAN's own gap and band edges above.", "The level (+2/+1) is shallow: no deeper state of its electron was found by a search that began in PBEsol, and a hydrogen-like model with a calculated band mass of 0.17 free-electron masses binds it by roughly 0.091 eV. The level (+1/0) is shallow: no deeper state of its electron was found by a search that began in PBEsol, and a hydrogen-like model with a calculated band mass of 0.17 free-electron masses binds it by roughly 0.023 eV.", "At a charge of +2, it has 6 O at 2.04 to 2.37 Å and 2 Zn at 2.46 Å.", "These energies put the crystal 25 meV per atom above its competing phases of other formulas, which is within the functional's error, so it is taken as level with them, which narrows the chemical potentials' range or fixes them. From its element at 0 K, whatever else that would form, it costs 0.76 eV less.", "No run was made at a negative charge, since the search stops where PBEsol shows no level of the defect's own for more electrons, so such a state isn't ruled out.", "O₂ is taken as no richer than at 1000 K and 1 bar, and all else is at 0 K. With the Fermi level less than 0.80 eV above the valence-band top its energy is below zero, so it would form until it had pushed the Fermi level back.", "The remaining notes are on the crystal's structure and ground state.", "Learned potentials relaxed some other structures of this formula and put them higher, and DFT didn't calculate them, so one may still be lower."]}, "run_times": {"this_property": ["Our DFT code, r²SCAN single point (16 atoms, 48 k-points): 13 s on 4 vCPUs (Intel Xeon).", "Our DFT code, HSE06 single point (16 atoms, 90 k-points): 2.0 min on 16 vCPUs (Intel Xeon).", "Our DFT code, r²SCAN single point with band energies (16 atoms, 108 k-points, bands at 4 k-points): 26 s on 4 vCPUs (Intel Xeon).", "Our DFT code, r²SCAN DFPT Γ-point phonons, permittivity and Born charges with their ground state (16 atoms, 200 k-points, 990-point k-mesh for the density and further k-points of its own for the field's response): 4.9 min on 16 vCPUs (AMD EPYC).", "pydefect, finite-size charge corrections, 5 runs: 1 to 2 s each on 4 vCPUs (AMD EPYC), summing to 9 s.", "Our DFT code, r²SCAN single point, 2 runs (1 k-point): 24 s (64 atoms) and 41 s (65 atoms, charged cell) on 4 vCPUs (Intel Xeon).", "Its runs, timed or not, include those on the perfect crystal, and any on an element, but not those behind its hull of competing phases."]}}